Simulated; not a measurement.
{"title": "the dangling bond of (*Si)₂(*SiF)Si• taking F from SF₄, on Si(100)-(2×1), with one F on each dimer atom", "sort": "a dangling bond's halogenation", "process": "chemical etching, by neutral molecules or atoms in a vacuum, with no ions, light or solvent", "equation": "(*Si)₂(*SiF)Si• + SF₄(g) → (*Si)₂(*SiF)SiF + SF₃(g)", "notation": "A star marks an atom that is bound to the rest of the solid, a dot a dangling bond, and (g) one molecule or atom in the gas.", "surface": "Si(100)-(2×1), with one F on each dimer atom. On the reacting Si atom, F was taken off, which leaves a dangling bond.", "molecules": ["SF₄, sulfur tetrafluoride"], "series": [{"series": "A dangling bond takes a halogen from a molecule (the surface: Si(100)-(2×1), with one F on each dimer atom; the site: 1; the atom's end groups: none; the atom's bonds to the solid: 3)", "what_changes": "the etchant", "here": "SF₄"}, {"series": "A dangling bond takes a halogen from a molecule (the etchant: SF₄; the atom's end groups: none; the atom's bonds to the solid: 3)", "what_changes": "the surface and its site", "here": "Si(100)-(2×1), with one F on each dimer atom; site 1; (*Si)₂(*SiF)Si"}], "method": {"slab": "The slab was cut from the bulk crystal, with 7 atomic layers and an H-capped back. The lowest 2 layers and their H are held. For this record DFT relaxed all but the 32 held atoms of the slab's 79 (Si₅₆H₁₆F₇), in a periodic cell of 10.87 by 10.87 Å at 90° (1.18 nm²) that is 27.5 Å high. The cell's sides and the held atoms' places were set beforehand, with our DFT code, another plane-wave PAW code.", "dft": "Plane-wave PAW DFT in VASP 6.6.1, with a cutoff of 500 eV, a 2×2 mesh of k-points shifted from Γ by 0.5 and 0.5 of a step, Gaussian smearing of 0.01 eV and a dipole correction. Each gas is one molecule in a box, at the same cutoff. The PAW datasets are VASP's F_GW_new, H_GW, S_h and Si, whose projectors are applied in real space on slabs. Structures were converged on r²SCAN+rVV10's own forces, to 0.03 eV/Å unless a doubt says otherwise, by our optimiser, in which a learned potential only chooses the next point. A few later relaxations took BFGS steps instead. Each energy is then a single point from a fresh start, with its total moment held at a whole number. Where a closed shell on a slab had orbitals that polarise easily, or a narrow gap, a start with opposed moments was tried too, and a triplet if that won, if the gap was narrow or, in r²SCAN+rVV10, if one atom had filled and empty levels close together. A molecule with a small gap was tried at other total moments. Other methods began from r²SCAN+rVV10's moments, and on a slab kept an open shell's total. The lowest state is given, and that search can miss a lower one. The values in HSE06-D3(BJ), rev-vdW-DF2 and RPBE are such single points on r²SCAN+rVV10's structures, and not those methods' own minima or saddles. RPBE has no dispersion term, so can put a state that dispersion binds, as it does a large adsorbed molecule, far too high. Short launches in RPBE start each run, seed its spins, and print the charges of r²SCAN+rVV10's orbitals, which they then hold still. Their energies and forces, of which VASP can warn, aren't used. HSE06's exact exchange is on VASP's coarser grid (PRECFOCK = Fast), which by an estimate puts about 1% of such cases off by 0.02 to 0.05 eV, or over 10% of a small value.", "search": "Paths were searched with the potential PET-MAD (PET-MAD-S 1.6, learned from r²SCAN without spin), with D3(BJ) added. From 2 choices of reacting atoms it relaxed 112 poses with the bonds half made, tried to climb from 18 of them to saddles, and drove the bonds from 10 other starts, and found 10 paths, repeats included. 3 of the lowest paths were then tried in DFT. The record gives one that runs downhill from the gas if there is one, and otherwise the lowest, preferring those without side reactions. Each saddle has a negative curvature in DFT, and was followed down on both sides. A lower path, or another reaction altogether, may exist. Any barrier between the gas and the path's start wasn't searched for in DFT. Beside those counts, a second search from 40 new starts, with another learned potential, offered DFT no further path. The lowest product was also sought by a second search, from new starts.", "clusters": "A value “on a cluster” is the slab's in HSE06-D3(BJ), plus the named method's less HSE06-D3(BJ)'s on H9F4SSi4, which is cut from each structure around the reacting atoms, with H on its 9 cut bonds. A gas is its own cluster. Those runs are PySCF's, all-electron and scalar-relativistic (X2C), with density fitting and no counterpoise correction. The functionals are in x2c-TZVPPall with added diffuse functions, and the VV10 and rVV10 terms are evaluated on densities that were converged without them. CCSD(T) is on restricted Hartree–Fock orbitals in x2c-TZVPPall, with a frozen core, and without the empty natural orbitals that MP2 and HSE06 hardly fill. MP2 adds those orbitals and the step to x2c-QZVPPall with diffuse functions, without extrapolating. Whatever the cluster leaves out, such as most of a molecule's binding by dispersion, stays the hybrid's. As a test of the cut, the change from r²SCAN+rVV10 to HSE06-D3(BJ) in the barrier differs by 0.06 eV between cluster and slab, or 17% of that value. In six steps of deposition, ωB97M-V's values on a cluster lay a mean 0.07 eV (6%) from its values on the whole slab in our DFT code, mostly binding more, and 0.19 eV (25%) for one adsorption.", "zero_point_terms": "They are harmonic, from the vibrations of 9 atoms at and around the reacting bonds, with all the others held. DFT's are from central differences of 0.03 Å, which soften the turning of an X–H, so that a free H₂'s or HF's reads up to about 200i cm⁻¹. "}, "known_errors": ["For five abstractions of H from silanes and germane by H or Br atoms in the gas, whose measured activation energies are 0.03 to 0.22 eV, r²SCAN+rVV10 and HSE06-D3(BJ) gave no barrier, and CCSD(T) on r²SCAN+rVV10's paths was 67% too low, so all missed our mark. These checks, and any counts of repeated searches, are from calculations in our DFT code, another code. The quickest 26 of 28 steps that were searched afresh in both codes had the same sort of outcome, though in one a search found only a part of the path. Their r²SCAN+rVV10 barriers and other energies differed by a mean 0.018 eV (under 2%), and by at most 0.05 eV but for two reaction energies (0.13 and 0.28 eV), whose searches probably found different products. The other 2 weren't compared.", "In a random 44 steps with a whole barrier, a harder search from another seed moved that by a mean 0.04 eV (3%), and lowered no highest saddle by over 0.05 eV, but in two it found only a barrier 0.3 or 0.5 eV (5 or 48%) higher. Of eight with a partial or stray path, it lowered one by 1.05 eV (75% of those barriers' mean). Of 11 with no barrier, it gave a saddle in one. ", "Energies are electronic ones, extrapolated to no smearing, with no zero-point, thermal or entropy terms and no spin–orbit coupling. They hold for this slab and coverage, and the slab's size wasn't varied for this case."], "doubts": ["Semilocal DFT spreads an unpaired electron too widely, which usually lowers a radical's barriers, and can remove them.", "Some of these results are doubtful; see the notes after them."], "reacting_bonds": {"mechanism_searched": "The reacting Si atom takes F from the molecule, whose rest leaves as a radical.", "site_and_mechanism": "directly", "bonds_to_form": ["Si49–F83"], "bonds_to_break": ["F83–S80"]}, "outcome": "One saddle was found on the path. The step's largest rise is from intermediate 2 to the products apart.", "values": [{"quantity": "barrier", "definition": "The energy of the saddle less that of the adsorbed complex. The path itself starts 0.07 eV above the latter, and no barrier between those two was calculated.", "eV": {"r²SCAN+rVV10": 0.35, "CCSD(T) on a cluster": 0.28, "HSE06-D3(BJ)": 0.31, "rev-vdW-DF2": 0.23, "RPBE": 0.06, "ωB97M-V on a cluster": 0.25}, "agreement": "The slab's 3 methods with dispersion span 0.12 eV, or 34% of r²SCAN+rVV10's value.", "zero_point_term_to_add_eV": {"r²SCAN+rVV10": -0.03}}, {"quantity": "saddle's energy from the gas", "definition": "The energy of the saddle less that of the reactants apart. It's negative where the saddle lies below the gas's level.", "eV": {"r²SCAN+rVV10": -0.12, "CCSD(T) on a cluster": 0.23, "HSE06-D3(BJ)": 0.06, "rev-vdW-DF2": -0.17, "RPBE": 0.37, "ωB97M-V on a cluster": 0.13}, "agreement": "The slab's 3 methods with dispersion disagree on the sign, and span 0.23 eV, or 192% of r²SCAN+rVV10's value. RPBE, without dispersion, has the opposite sign to r²SCAN+rVV10. CCSD(T) on a cluster has the opposite sign to r²SCAN+rVV10. ωB97M-V on a cluster has the opposite sign to r²SCAN+rVV10.", "zero_point_term_to_add_eV": {"r²SCAN+rVV10": -0.02}}, {"quantity": "reverse barrier", "definition": "The energy of the saddle less that of intermediate 2. Each method takes its own largest such value, among the sound states that it calculated, so in RPBE it's from the path's end to the saddle.", "eV": {"r²SCAN+rVV10": 1.95, "CCSD(T) on a cluster": 2.18, "HSE06-D3(BJ)": 1.92, "rev-vdW-DF2": 1.8, "RPBE": 1.83, "ωB97M-V on a cluster": 2.11}, "agreement": "The slab's 3 methods with dispersion span 0.15 eV, or 8% of r²SCAN+rVV10's value.", "zero_point_term_to_add_eV": {"r²SCAN+rVV10": 0.0}}, {"quantity": "largest rise", "definition": "Each method's own largest rise from one state to a later one, between the reactants and the products, among the states that it calculated. In r²SCAN+rVV10 it's from intermediate 2 to the products apart.", "eV": {"r²SCAN+rVV10": 0.44, "CCSD(T) on a cluster": 0.35, "HSE06-D3(BJ)": 0.32, "rev-vdW-DF2": 0.35, "RPBE": 0.37, "ωB97M-V on a cluster": 0.37}, "agreement": "The slab's 3 methods with dispersion span 0.12 eV, or 27% of r²SCAN+rVV10's value.", "zero_point_term_to_add_eV": {"r²SCAN+rVV10": -0.02}}, {"quantity": "adsorption energy", "definition": "The energy of the adsorbed complex less that of the reactants apart. It's negative where the gas binds, before any of its bonds parts. In that state it already has a chemical bond to the surface (Si49–S80 at 2.54 Å). Only places near the reacting sites were searched.", "eV": {"r²SCAN+rVV10": -0.47, "CCSD(T) on a cluster": -0.05, "HSE06-D3(BJ)": -0.24, "rev-vdW-DF2": -0.4, "RPBE": 0.3, "ωB97M-V on a cluster": -0.11}, "agreement": "The slab's 3 methods with dispersion agree on the sign, and span 0.23 eV, or 49% of r²SCAN+rVV10's value. RPBE, without dispersion, has the opposite sign to r²SCAN+rVV10.", "zero_point_term_to_add_eV": {"r²SCAN+rVV10": 0.01}}, {"quantity": "reaction energy", "definition": "The energy of the products apart less that of the reactants apart. It's negative where the step releases energy. The surface after was relaxed from this path's end, and may not be in its lowest form.", "eV": {"r²SCAN+rVV10": -1.63, "CCSD(T) on a cluster": -1.6, "HSE06-D3(BJ)": -1.54, "rev-vdW-DF2": -1.62, "RPBE": -1.66, "ωB97M-V on a cluster": -1.61}, "agreement": "The slab's 3 methods with dispersion agree on the sign, and span 0.09 eV, or 6% of r²SCAN+rVV10's value. RPBE, without dispersion, has the same sign as r²SCAN+rVV10.", "zero_point_term_to_add_eV": {"r²SCAN+rVV10": -0.04}}, {"quantity": "reaction energy before anything leaves", "definition": "The energy of the path's end less that of the reactants apart. In r²SCAN+rVV10 the path's end lies 0.23 eV above the lowest adsorbed product found.", "eV": {"r²SCAN+rVV10": -1.84, "CCSD(T) on a cluster": -1.73, "HSE06-D3(BJ)": -1.69, "rev-vdW-DF2": -1.76, "RPBE": -1.47, "ωB97M-V on a cluster": -1.75}, "agreement": "The slab's 3 methods with dispersion agree on the sign, and span 0.15 eV, or 8% of r²SCAN+rVV10's value. RPBE, without dispersion, has the same sign as r²SCAN+rVV10.", "zero_point_term_to_add_eV": {"r²SCAN+rVV10": -0.03}}, {"quantity": "desorption energy of what leaves", "definition": "The energy of the products apart less that of the path's end. It includes the surface's relaxation afterwards, and no barrier to it was searched for. In r²SCAN+rVV10 the path's end lies 0.23 eV above the lowest adsorbed product found.", "eV": {"r²SCAN+rVV10": 0.2, "CCSD(T) on a cluster": 0.13, "HSE06-D3(BJ)": 0.15, "rev-vdW-DF2": 0.13, "RPBE": -0.19, "ωB97M-V on a cluster": 0.14}, "agreement": "The slab's 3 methods with dispersion agree on the sign, and span 0.07 eV, or 35% of r²SCAN+rVV10's value. RPBE, without dispersion, has the opposite sign to r²SCAN+rVV10.", "zero_point_term_to_add_eV": {"r²SCAN+rVV10": -0.01}}, {"quantity": "reaction energy to the lowest adsorbed product found", "definition": "The energy of a lower form of the path's end less that of the reactants apart. It's the same as intermediate 2. The atoms that are to leave lie up to 2.8 Å from their places at the path's end, and the others up to 0.1 Å. No bond's length differs by over 15%.", "eV": {"r²SCAN+rVV10": -2.07, "HSE06-D3(BJ)": -1.85, "rev-vdW-DF2": -1.97, "RPBE": -1.44}, "agreement": "The slab's 3 methods with dispersion agree on the sign, and span 0.22 eV, or 11% of r²SCAN+rVV10's value. RPBE, without dispersion, has the same sign as r²SCAN+rVV10.", "zero_point_term_to_add_eV": {"r²SCAN+rVV10": -0.03}}, {"quantity": "desorption energy from the lowest adsorbed product found", "definition": "The energy of the products apart less that of this adsorbed product. It includes the surface's relaxation afterwards, and no barrier to it was searched for. It ends at the path's own surface after the step.", "eV": {"r²SCAN+rVV10": 0.44, "HSE06-D3(BJ)": 0.32, "rev-vdW-DF2": 0.35, "RPBE": -0.21}, "agreement": "The slab's 3 methods with dispersion agree on the sign, and span 0.12 eV, or 27% of r²SCAN+rVV10's value. RPBE, without dispersion, has the opposite sign to r²SCAN+rVV10.", "zero_point_term_to_add_eV": {"r²SCAN+rVV10": -0.02}}], "rate_constants": {"about": "log₁₀ of rates in s⁻¹ over one saddle at one site, by harmonic transition-state theory. Each takes its method's energies, and r²SCAN+rVV10's quantum vibrations of the atoms that the zero-point terms cover, with those under 50 cm⁻¹ raised to that. The spread is that of the methods with dispersion. It isn't the whole error, since tunnelling, other paths, anharmonic motion and the other atoms' entropy are left out. None is given where a barrier is too low for the theory, or from a molecule that the method binds by under 3kT. They haven't been checked against measurements, and aren't rates of growth or etching.", "tables": [{"of": "From the gas over the saddle. It's for a free site and an ideal gas at 1 Torr, and holds while adsorbed molecules mostly desorb again. None is given where they would mostly fill the site.", "rates": [{"celsius": 25, "log10_per_second": {"r²SCAN+rVV10": 3.4, "CCSD(T) on a cluster": -2.6, "HSE06-D3(BJ)": 0.3, "rev-vdW-DF2": 4.3, "RPBE": -4.8, "ωB97M-V on a cluster": -0.9}, "spread_in_decades": 6.9}, {"celsius": 250, "log10_per_second": {"r²SCAN+rVV10": 2.9, "CCSD(T) on a cluster": -0.5, "HSE06-D3(BJ)": 1.1, "rev-vdW-DF2": 3.4, "RPBE": -1.8, "ωB97M-V on a cluster": 0.5}, "spread_in_decades": 3.9}, {"celsius": 600, "log10_per_second": {"r²SCAN+rVV10": 2.9, "CCSD(T) on a cluster": 0.8, "HSE06-D3(BJ)": 1.8, "rev-vdW-DF2": 3.2, "RPBE": 0.0, "ωB97M-V on a cluster": 1.4}, "spread_in_decades": 2.4}]}, {"of": "From the adsorbed complex over the saddle. The molecule can desorb instead, so this doesn't rank gases by how readily they react.", "rates": [{"celsius": 25, "log10_per_second": {"r²SCAN+rVV10": 7.6, "CCSD(T) on a cluster": null, "HSE06-D3(BJ)": 8.4, "rev-vdW-DF2": 9.7, "RPBE": null, "ωB97M-V on a cluster": 9.4}}, {"celsius": 250, "log10_per_second": {"r²SCAN+rVV10": 10.2, "CCSD(T) on a cluster": null, "HSE06-D3(BJ)": 10.6, "rev-vdW-DF2": 11.4, "RPBE": null, "ωB97M-V on a cluster": null}}, {"celsius": 600, "log10_per_second": {"r²SCAN+rVV10": 11.5, "CCSD(T) on a cluster": null, "HSE06-D3(BJ)": 11.8, "rev-vdW-DF2": 12.3, "RPBE": null, "ωB97M-V on a cluster": null}}]}, {"of": "Backwards from intermediate 2 over the saddle. The molecule can desorb instead, so this doesn't rank gases by how readily they react.", "rates": [{"celsius": 25, "log10_per_second": {"r²SCAN+rVV10": -20.8, "CCSD(T) on a cluster": -24.7, "HSE06-D3(BJ)": -20.3, "rev-vdW-DF2": -18.3, "RPBE": null, "ωB97M-V on a cluster": -23.6}, "spread_in_decades": 6.4}, {"celsius": 250, "log10_per_second": {"r²SCAN+rVV10": -6.6, "CCSD(T) on a cluster": -8.8, "HSE06-D3(BJ)": -6.3, "rev-vdW-DF2": -5.2, "RPBE": null, "ωB97M-V on a cluster": -8.2}, "spread_in_decades": 3.6}, {"celsius": 600, "log10_per_second": {"r²SCAN+rVV10": 0.9, "CCSD(T) on a cluster": -0.4, "HSE06-D3(BJ)": 1.1, "rev-vdW-DF2": 1.8, "RPBE": null, "ωB97M-V on a cluster": 0.0}, "spread_in_decades": 2.2}]}]}, "notes": ["Where two minima follow each other on the path, the saddle between them wasn't located. They can differ in conformation or in bonding.", "A separate search over sites and conformers found no product of this equation alone that lies more than 0.05 eV below this path's.", "In the potential, 4 of the 10 paths that were found reached the product with no saddle."], "states": {"about": "All of these are r²SCAN+rVV10's, unless a key names another method. An atom's number is its place in the cell, and a bonded neighbour is any atom within about 1.3 times the sum of the covalent radii, which at a saddle can be a mere contact. Energies count from the surface before the step, with any arriving gas far away. An imaginary wavenumber is from DFT's curvature along a direction that the optimiser's model gave, so its size is roughly a lower limit. An atom's moment is that within its Voronoi cell. A slab's gap and edges are those of the whole thin slab at its k-points, surface states and underside included, so they aren't the material's own. Those points omit Γ, so they can overstate even the slab's gap, and serve only to compare states. Where a molecule has no bound empty level, its LUMO is a state of its box. The dipole is the whole cell's, and is positive where its positive end is on top. Bader's charges are left out where their basins were doubtful, and on a slab with covalent bonds between like atoms, where their signs can mislead. Hirshfeld's are on another scale, and are usually several times smaller. ", "in_order": [{"state": "the surface before the step", "is": "a minimum", "bonded_neighbours_Å": {"Si49": "Si41 2.34, Si48 2.34, Si52 2.40"}, "hirshfeld_charges_e": {"Si49": 0.04}, "moments_muB": {"cell": 1.0, "Si49": 0.66}, "gap_eV": {"r²SCAN+rVV10": 1.09, "HSE06-D3(BJ)": 1.44}, "band_edges_from_the_vacuum_eV": {"r²SCAN+rVV10": {"highest_filled": -6.46, "lowest_empty": -5.38}, "HSE06-D3(BJ)": {"highest_filled": -6.73, "lowest_empty": -5.29}}, "dipole_e_Å": -0.9}, {"state": "the arriving gas", "is": "a molecule of SF₄", "lengths_Å": {"F83–S80": 1.67}, "bonded_neighbours_Å": {"S80": "F81 1.56, F82 1.56, F83 1.67, F84 1.67", "F83": "S80 1.67"}, "hirshfeld_charges_e": {"S80": 0.54, "F83": -0.2}, "homo_lumo_gap_eV": {"r²SCAN+rVV10": 5.7, "HSE06-D3(BJ)": 7.05}}, {"state": "the adsorbed complex", "is": "a minimum off the path, the lowest that was found with the gas whole, which may lie at another site", "energy_eV": -0.47, "lengths_Å": {"F83–S80": 1.64, "S80–Si49": 2.54, "F81–Si49": 2.97}, "bonded_neighbours_Å": {"Si49": "Si48 2.33, Si41 2.34, Si52 2.41, S80 2.54", "S80": "F81 1.59, F82 1.60, F83 1.64, F84 1.73, Si49 2.54", "F81": "S80 1.59", "F83": "S80 1.64"}, "hirshfeld_charges_e": {"Si49": 0.04, "S80": 0.47, "F81": -0.08, "F83": -0.15}, "moments_muB": {"cell": 1.0, "Si49": 0.32, "S80": 0.28}, "gap_eV": {"r²SCAN+rVV10": 1.07, "HSE06-D3(BJ)": 1.52}, "dipole_e_Å": -1.02, "other_bonds_since_the_reactants": "Si49–S80 formed"}, {"state": "the path's start", "is": "a minimum", "energy_eV": -0.41, "lengths_Å": {"Si49–F83": 3.02, "F83–S80": 1.75}}, {"state": "intermediate 1", "is": "a minimum", "energy_eV": -0.4, "lengths_Å": {"Si49–F83": 3.01, "F83–S80": 1.75}}, {"state": "the saddle", "is": "a saddle", "energy_eV": -0.12, "lengths_Å": {"Si49–F83": 2.05, "F83–S80": 1.96}, "angles_deg": {"S80–F83–Si49": 145}, "imaginary_wavenumber_per_cm": 242, "bonded_neighbours_Å": {"Si49": "F83 2.05, Si48 2.34, Si41 2.36, Si52 2.38", "S80": "F81 1.54, F82 1.54, F84 1.60, F83 1.96", "F83": "S80 1.96, Si49 2.05"}, "hirshfeld_charges_e": {"Si49": 0.06, "S80": 0.61, "F83": -0.21}, "moments_muB": {"cell": 1.0, "Si49": 0.44}, "gap_eV": {"r²SCAN+rVV10": 0.47, "HSE06-D3(BJ)": 0.73}, "dipole_e_Å": -0.3}, {"state": "intermediate 2", "is": "a minimum", "energy_eV": -2.07, "lengths_Å": {"Si49–F83": 1.61, "F83–S80": 3.03}, "bonded_neighbours_Å": {"Si49": "F83 1.61, Si41 2.35, Si48 2.36, Si52 2.42", "S80": "F84 1.56, F81 1.64, F82 1.77", "F83": "Si49 1.61"}, "hirshfeld_charges_e": {"Si49": 0.18, "S80": 0.5, "F83": -0.19}, "moments_muB": {"cell": 1.0, "S80": 0.69, "F81": 0.11}, "gap_eV": {"r²SCAN+rVV10": 0.44, "HSE06-D3(BJ)": 1.11}, "dipole_e_Å": -0.71}, {"state": "the path's end", "is": "a minimum", "energy_eV": -1.84, "lengths_Å": {"Si49–F83": 1.6, "F83–S80": 3.32}, "bonded_neighbours_Å": {"Si49": "F83 1.60, Si41 2.35, Si48 2.35, Si52 2.42", "S80": "F84 1.58, F81 1.67, F82 1.67", "F83": "Si49 1.60"}, "hirshfeld_charges_e": {"Si49": 0.18, "S80": 0.44, "F83": -0.18}, "moments_muB": {"cell": 1.0, "S80": 0.65, "F81": 0.13, "F82": 0.13}, "gap_eV": {"r²SCAN+rVV10": 1.41, "HSE06-D3(BJ)": 1.88}, "dipole_e_Å": -1.11}, {"state": "the surface after the step", "is": "a minimum", "lengths_Å": {"Si49–F83": 1.6}, "bonded_neighbours_Å": {"Si49": "F83 1.60, Si41 2.35, Si48 2.35, Si52 2.42", "F83": "Si49 1.60"}, "hirshfeld_charges_e": {"Si49": 0.19, "F83": -0.18}, "gap_eV": {"r²SCAN+rVV10": 1.43, "HSE06-D3(BJ)": 1.88}, "band_edges_from_the_vacuum_eV": {"r²SCAN+rVV10": {"highest_filled": -6.77, "lowest_empty": -5.34}, "HSE06-D3(BJ)": {"highest_filled": -7.14, "lowest_empty": -5.25}}, "dipole_e_Å": -1.02}, {"state": "the leaving gas", "is": "a molecule of SF₃", "bonded_neighbours_Å": {"S80": "F82 1.58, F84 1.67, F81 1.67"}, "hirshfeld_charges_e": {"S80": 0.45}, "moments_muB": {"molecule": 1.0, "S80": 0.67, "F81": 0.13, "F84": 0.13}, "homo_lumo_gap_eV": {"r²SCAN+rVV10": 2.12, "HSE06-D3(BJ)": 3.3}}]}, "structures": {"about": "Positions in Å of the reacting groups and the atoms that hold them, with the vacuum along +z. The minima and saddles are r²SCAN+rVV10's. The slab is periodic in its plane, so two bonded atoms may be printed a cell apart.", "the path's start": "Si41 4.14 6.74 13.71; Si48 1.42 4.02 13.76; Si49 3.25 4.93 14.90; Si52 4.95 3.24 14.93; S80 2.34 2.10 18.50; F81 2.42 3.56 19.01; F82 3.84 1.69 18.55; F83 2.69 2.77 16.92; F84 2.18 1.59 20.05", "the saddle": "Si41 4.11 6.72 13.73; Si48 1.43 4.04 13.72; Si49 3.20 4.93 14.96; Si52 4.89 3.25 14.90; S80 2.39 2.95 18.13; F81 1.26 3.83 18.71; F82 3.61 3.54 18.87; F83 2.64 4.43 16.87; F84 2.17 1.86 19.28", "the path's end": "Si41 4.14 6.74 13.72; Si48 1.41 4.02 13.73; Si49 3.23 4.94 14.92; Si52 4.94 3.23 14.92; S80 2.73 2.68 18.43; F81 1.60 3.88 18.73; F82 3.92 1.54 18.69; F83 2.87 5.33 16.43; F84 1.68 1.64 18.98"}, "notes_on_the_results": {"doubts": ["The relaxation of the leaving gas ran out of steps, with a largest force of 0.04 eV/Å."]}, "run_times": ["search for the step's paths with the learned potential PET-MAD and D3(BJ) (84 atoms): 2,284 s on 16 vCPUs (AMD EPYC).", "starts for a second search with the learned potential PET-MAD and D3(BJ) (84 atoms): 287 s on 8 vCPUs (AMD EPYC).", "searches for saddles and their ends with a learned potential, and not DFT (84 atoms): 52 s on one shared H100.", "search for the lowest product with the learned potential PET-MAD and D3(BJ) (84 atoms): 102 s on 16 vCPUs (Intel Xeon).", "first guesses at the step's saddles with the learned potential PET-MAD and D3(BJ) (84 atoms): 176 s on 16 vCPUs (Intel Xeon).", "relaxations with a learned potential, and not DFT (80 atoms): 16 s on one shared H100.", "checks of the proposed structures with the learned potential PET-MAD and D3(BJ) (84 atoms): 38 s on 8 vCPUs (AMD EPYC).", "single points of a molecule or a capped cluster in HSE06-D3(BJ), ωB97M-V, r²SCAN+rVV10, in a triple-zeta basis, in PySCF, 8 runs (4 to 18 atoms): 43 to 519 s each on 8 vCPUs (AMD EPYC, Intel Xeon).", "CCSD(T) of a molecule or a capped cluster in a triple-zeta basis, with MP2 in a quadruple-zeta one, in PySCF, 2 runs (4 to 13 atoms): 79 to 139 s each on 16 vCPUs (AMD EPYC).", "CCSD(T) of a molecule or a capped cluster in a triple-zeta basis, with MP2 in a quadruple-zeta one, in PySCF, 2 runs (5 to 14 atoms): 57 to 93 s each on 8 vCPUs (AMD EPYC).", "CCSD(T) of a molecule or a capped cluster in a triple-zeta basis, with MP2 in a quadruple-zeta one, in PySCF, 4 runs (18 atoms): 3,596 to 4,387 s each on 32 vCPUs (AMD EPYC, Intel Xeon)."]}